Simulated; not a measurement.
{"film": "amorphous In–Ga–Zn oxide (In:Ga:Zn = 1:4:1)", "defect": "one added H", "method": "Plane-wave PAW DFT in VASP 6.6.1, with the potentials In_d, Ga_d_GW, Zn, O and H, at 450 eV, in a periodic amorphous cell of about 72 metal atoms, made self-consistent at the one k-point (¼, ¼, ¼). Each run begins with a rough one in PBEsol, which in a charged cell gives a BRMIX warning, as it starts from neutral atoms. Every run is a single point at a structure that r²SCAN relaxed in our DFT code, in a cell that a learned potential had quenched. A defect's structure is a minimum from a search about one site. It needn't be the lowest there, nor its charge the stable one. The cell has one defect for about 100 O, and a uniform background cancels any charge. Its O are matched to the perfect film's by the least movement, which also names any vacant site, and a distance from the defect is from the nearest of that site and its H. r²SCAN and LAK are meta-GGAs, and HSE06 is a screened hybrid. A shift is a core electron's binding energy, as XPS sees it, less its element's mean in the perfect cell. An initial-state shift has no hole, and is that of the depth of r²SCAN's 1s level, for the metals too. A shift with the hole comes from the cost in total energy of taking an electron from one atom's O 1s, In 3d, Ga 2p or Zn 2p shell and out of the cell, while the valence electrons relax, without spin, and the atoms and the other core electrons are held. That cost less the 1s level's depth is set against its mean over eight O, or two atoms of that metal, drawn at random from the perfect cell, and the difference is added to the initial-state shift. A defect's cell is aligned with the perfect one on the levels of the half of the atoms that lie furthest from the defect. The atoms described are any hydroxyl's O, the nearest metal to any H on metal and, where electrons are trapped, the nearby metal or pair of metals whose spheres gain most s electrons in r²SCAN. Beside an H, those must also match the metals that hold the electrons in our DFT code. If that leaves no O or no metal, the most changed one is added, which is that within 4 Å whose 1s level the defect moves most, up or down. In, Ga and Zn count as bonded to O within 2.65, 2.35 and 2.5 Å, and to H within 2.45, 2.2 and 2.25, and H to O within 1.3.", "film's_making": "The film is modelled by 8 cubic, periodic and stoichiometric cells of 174 atoms, with no surface and no hydrogen of their own. A learned potential cooled each from a melt, at 10 K/ps from 1,900 to 700 K, at no pressure. r²SCAN relaxed the cells to zero pressure, though a cube keeps a shear stress of about 1 GPa, and aged them: it put a vacancy (neutral, and +2) or a proton at each O, or a hydride beside each metal atom, relaxed, undid that and relaxed again, and kept any form that was over 0.04 eV lower with no O–O or metal–metal bond. A wider search can still find lower ones. A sputtered or ALD film isn't made so, and its structure may differ.", "known_errors": "An initial-state shift can have the wrong sign beside a defect: in our first 450 or so defects, r²SCAN's hole added 0.4 to 1.0 eV at a hydroxyl, and took 0.3 to 1.0 eV from a metal with trapped electrons, 0.2 ± 0.1 from a hydride's metal and 0.1 ± 0.2 from an O beside a vacancy. Beside a charged defect that was alone, with no free carriers, the shifts would be roughly 0.2 eV higher for each positive charge and lower for each negative one, which can be 100% of them, and that isn't added. The few drawn atoms leave the zero of the shifts with a hole unsure by about 0.04 eV, or 8% of a shift of 0.5 eV. In five defects' cells, a cutoff of 600 eV or four k-points moved r²SCAN's shifts by at most 0.01 eV, or 2% of their mean size. Between gases, such shifts were within about 5% of those of PySCF with all electrons, though each metal had only two or three gases. No larger cell was tried, and no second code has repeated a film.", "lab_check": "Against hydroxyls' measured O 1s shifts in eight crystalline hydroxides and oxyhydroxides, r²SCAN's were 14% (0.16 eV) off on average, mostly too small, which passes our bar of 25%. LAK's and HSE06's were 12% off. In amorphous InGaZnO₄, ZnGa₂O₄ and ZnAl₂O₄, seven separations of O 1s from a metal's line, less the same in that metal's own oxide, were 92% (0.23 eV) off in r²SCAN, which misses that bar, though the sources themselves scatter by 0.1 to 0.3 eV. The shifts of metal–metal bonds in GaSe and InSe had the right sign and were 33% too small, but are too few for a test. No shift at a vacancy or a hydride was checked.", "series": "XPS shifts: added H atoms in amorphous In–Ga–Zn oxide (In:Ga:Zn = 1:4:1)", "cell": {"name": "cell 3, site 72", "atoms_with_no_defect": "In12 Ga48 Zn12 O102", "side_Å": 12.95, "film's_density_g/cm³": 5.53}, "charge": "−1", "hydrogen_is": "H on metal", "atoms_within_4_Å_of_the_defect_or_described_below,_by_their_numbers_in_this_cell,_xyz_in_Å": "H 174: 0.00 0.00 0.00; Ga 58: -0.55 1.30 -0.66; O 122: 0.99 -2.27 0.73; O 141: -2.47 0.84 -0.23; O 72: 1.27 2.24 -0.52; Zn 69: 0.21 -2.55 -0.97; O 143: -0.55 1.13 -2.54; O 112: 1.97 0.50 1.98; O 73: -1.55 -1.81 -1.80; O 119: -1.13 -0.94 2.61; Ga 47: 2.62 1.55 0.51; O 94: 1.28 -1.64 -2.36; Ga 18: -0.28 -2.46 2.04; O 138: 3.26 -0.11 -0.30; Zn 62: -3.07 -0.87 -0.91; O 101: -1.25 1.79 2.53; O 155: -1.06 3.15 -0.44; In 11: 2.75 -1.42 1.34; Ga 44: -2.72 1.40 1.48; In 1: -0.35 -0.79 -3.35; Ga 12: 2.88 -0.78 -2.03; Ga 33: -0.36 0.48 3.68", "about_this_form": ["This form came from a search for H on metal, which usually isn't the lowest at this charge: in r²SCAN a hydroxyl beside a metal–metal bond is often lower."], "atoms": [{"line": "O 1s of atom 141", "is": "the most changed O within 4 Å", "neighbours_(and_how_many_O_each_metal_has)": "Ga at 1.81 Å (4 O), Zn at 1.93 Å (4 O), Ga at 2.02 Å (4 O)", "from_the_defect_Å": 2.62, "in_the_perfect_film": "Ga at 1.83 Å (4 O), Ga at 1.84 Å (4 O), Zn at 1.99 Å (4 O)", "moved_from_there_Å": 0.5, "initial-state_shift_in_r²SCAN_eV": -0.47, "of_which_the_change_from_the_perfect_film_eV": -0.85, "shift_with_the_hole_eV": {"r²SCAN": -0.51, "LAK": -0.52, "HSE06": -0.54}}, {"line": "Ga 2p of atom 58", "is": "the nearest metal to an H on metal", "neighbours": "O at 1.89, 1.93, 2.02 and 2.05 Å; H at 1.56 Å; nearest metal Ga at 3.01 Å", "from_the_defect_Å": 1.56, "in_the_perfect_film": "O at 1.82, 1.83, 1.86 and 1.86 Å; nearest metal Ga at 2.91 Å", "moved_from_there_Å": 0.28, "initial-state_shift_in_r²SCAN_eV": -0.63, "of_which_the_change_from_the_perfect_film_eV": -0.78, "shift_with_the_hole_eV": {"r²SCAN": -0.74, "LAK": -0.72, "HSE06": -0.79}}], "other_atoms_within_4_Å": {"columns": "the atom (and its neighbours), its distance from the defect in Å, its initial-state shift in r²SCAN, and the change in that from the perfect film, in eV", "rows": ["O 122 (InGaZn) 2.58 -0.18 0.01", "O 72 (Ga3Zn, was Ga3) 2.62 -0.48 -0.61", "Zn 69 (4 O) 2.74 -0.04 0.02", "O 143 (InGa2) 2.83 -0.04 -0.34", "O 112 (InGa2) 2.83 -0.27 0.01", "O 73 (InGaZn2) 2.99 0.02 0.04", "O 119 (Ga3) 2.99 -0.05 0.03", "Ga 47 (5 O) 3.08 -0.26 -0.09", "O 94 (InGaZn) 3.15 0.02 -0.02", "Ga 18 (4 O) 3.21 -0.16 0.02", "O 138 (In2Ga2) 3.28 0.24 -0.02", "Zn 62 (4 O) 3.31 -0.17 -0.20", "O 101 (Ga3) 3.34 0.16 -0.04", "O 155 (InGa2) 3.35 -0.32 -0.44", "In 11 (5 O) 3.37 -0.18 -0.04", "Ga 44 (4 O) 3.40 0.01 -0.26", "In 1 (5 O) 3.46 0.35 -0.03", "Ga 12 (4 O) 3.60 -0.02 0.02", "Ga 33 (5 O) 3.73 0.03 0.00"]}, "initial-state_shifts_in_r²SCAN_of_the_cell's_102_O": {"mean_change_from_the_perfect_film_of_the_11_within_4_Å_eV": -0.2, "greatest_eV": {"here": 0.79, "at_the_same_sites_in_the_perfect_film": 0.74}, "number_over_+0.8_eV": {"here": 0, "at_the_same_sites_in_the_perfect_film": 0}}, "rough_addition_to_the_shifts_beside_the_defect_if_it_were_alone,_with_no_background_or_free_carriers,_as_a_point_charge_in_the_film's_calculated_static_permittivity_eV": -0.22, "mean_seconds_for_one_hole_on_16_vCPUs,_with_the_last_two_starting_from_r²SCAN's_orbitals": {"the start in PBEsol": 262, "r²SCAN": 424, "LAK": 425, "HSE06": 2651}, "run_times": ["r²SCAN ground state, with core levels and field gradients, in VASP, 2 runs (174 to 175 atoms): 698 to 761 s each on 16 vCPUs (AMD EPYC).", "single points with a core hole in r²SCAN, then LAK, then HSE06, in VASP, 2 runs (175 atoms): 3,577 to 3,949 s each on 16 vCPUs (AMD EPYC, Intel Xeon).", "LAK ground state, with core levels and field gradients, in VASP (175 atoms): 636 s on 16 vCPUs (Intel Xeon).", "HSE06 ground state, with core levels and field gradients, in VASP (175 atoms): 2,906 s on 16 vCPUs (Intel Xeon)."]}